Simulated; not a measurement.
{"formula": "LiIr3", "space_group": "Imm2", "property": "relaxed structure and formation energy", "method": {"name": "r²SCAN", "program": "dft", "known_error": "On alloys and other crystals with few anions or none in our tests, it missed measured formation enthalpies by 0.05 eV per atom and volumes by 1.5% on average. Its competing phases and elements may have used one too. Put on one zero, their energies agreed within 0.13 meV per atom in nine of ten, but about one magnetic run in fifty ended in another state."}, "notes": ["A learned potential took the relaxation's first steps, and DFT finished it. No distortion of lower symmetry was looked for, except any that an order of spins or orbitals brings, so the crystal may be unstable against one.", "The values with spin–orbit coupling rest on a further run, with no atom moved. All the others leave it out.", "The hull is built from a list of measured and predicted phases of these elements, in the same method. Most of those were relaxed by a learned potential and then loosely by DFT, which in a few left the potential's cell as it was.", "In our tests the cohesive energies of 22 transition metals missed by 0.4 eV per atom on average, and a compound carries its elements' errors in proportion.", "The states at the Fermi level are averaged over about 0.1 eV.", "A label such as Ir1 counts that element's sites, in the structure's order.", "The formation energy is relative to bcc Li and fcc Ir.", "Our list of phases has no other structure of this formula, so none was compared."], "values": {"formation_energy_eV_per_atom": -0.199, "energy_above_hull_meV_per_atom": 0, "cohesive_energy_eV_per_atom": 5.94, "band_gap_eV": 0.0, "states_at_fermi_level_per_eV_per_atom": 0.66, "unenhanced_sommerfeld_coefficient_mJ_per_K2_per_mol_of_atoms": 1.56, "density_g_per_cm3": 17.82, "volume_Å3_per_atom": 13.59, "magnetic_order": "none", "formation_energy_with_spin_orbit_eV_per_atom": -0.202, "band_gap_with_spin_orbit_eV": 0.0, "states_at_fermi_level_with_spin_orbit_per_eV_per_atom": 0.66, "dimensions_of_bonding": 3, "is_polar": true, "nearest_neighbours_Å": {"Li–Ir": 2.58}, "neighbours": {"Li": "10 Ir at 2.58 to 2.76 Å and 2 Li at 2.68 Å [anticuboctahedron]", "Ir1": "4 Li (2 at 2.62 and 2 at 2.76 Å) and 8 Ir (4 at 2.64 and 4 at 2.68 Å) [anticuboctahedron]", "Ir2": "3 Li (1 at 2.58 and 2 at 2.75 Å) and 9 Ir (2 at 2.64, 3 at 2.68 and 4 at 2.70 Å) [anticuboctahedron]"}, "lowest_mixture_of_other_formulas": [{"formula": "LiIr2", "space_group": "Cm", "share_of_atoms": 0.75, "formation_energy_eV_per_atom": -0.207, "structure_is_from": "Alexandria"}, {"formula": "Ir", "share_of_atoms": 0.25}], "energy_above_that_mixture_meV_per_atom": -43}, "measured": ["Measured at an unlisted temperature: a = 2.673 Å, b = 8.695 Å and c = 4.670 Å (Journal of the Less-Common Metals 50, 279, 1976; COD 1523472). The relaxed volume is 0.2% larger. In the measured cell, the relaxed fractional coordinates put every atom within 0.05 Å of its measured place.", "Measured: volume 13.57 Å³/atom (diffraction)."], "structure": {"cell": {"a": 2.676, "b": 8.703, "c": 4.67}, "sites": [["Li", "2a", 0, 0, 0], ["Ir", "2b", 0, 0.5, 0.0165], ["Ir", "4d", 0, 0.2403, 0.3246]], "relaxed_in": "r²SCAN", "before_relaxation": {"source": "a measured one from the Crystallography Open Database", "space_group": "Imm2", "cell": {"a": 2.673, "b": 8.695, "c": 4.67}, "sites": [["Li", "2a", 0, 0, 0], ["Ir", "2b", 0, 0.5, 0.019], ["Ir", "4d", 0, 0.2455, 0.3265]]}}, "notes_on_the_results": {"notes": ["The relaxed crystal is itself among the listed phases, one from the Materials Project, and the Materials Project or the COD lists a sample in its space group.", "No lower state came from starting with parallel spins."]}, "run_times": {"relaxation_and_ground_state": ["r²SCAN single point, 4 runs (4 atoms): from 5 s (648 k-points, light settings) to 8 s (648 k-points, spin-polarised, light settings) on 4 vCPUs (AMD EPYC), summing to 29 s.", "r²SCAN relaxation (4 atoms, 768 k-points, 7 steps): 13 s on 4 vCPUs (AMD EPYC).", "r²SCAN relaxation (4 atoms, 4,096 k-points, 6 steps): 23 s on 16 vCPUs (AMD EPYC).", "r²SCAN single point with band energies (4 atoms, 960 k-points, bands at 598 k-points): 21 s on 4 vCPUs (AMD EPYC).", "r²SCAN single point with density of states (4 atoms, 3,087 k-points): 18 s on 4 vCPUs (AMD EPYC).", "r²SCAN+SOC single point with density of states (4 atoms, 3,087 k-points): 24 s on 16 vCPUs (AMD EPYC).", "Together these used 18 vCPU-minutes."]}}